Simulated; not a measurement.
{"formula": "Sc2B3C2", "space_group": "Cmmm", "property": "plasma frequency and Fermi velocity", "method": {"name": "r²SCAN", "program": "The DFT code and BoltzTraP2 26.3.1", "known_error": "In our tests on 28 metals, its plasma frequencies missed the measured ones by 13% in the median and were mostly too high, most of all in the magnets Fe and FeSn, at 1.7 and 2.6 times the measured."}, "notes": ["BoltzTraP2 interpolated the bands from 468 irreducible k-points. The sums over the Fermi surface are at 300 K, without spin–orbit coupling. The plasma frequency is Drude's, unscreened. All electrons are taken to have one mean free path λ, which isn't calculated. Correlations that make electrons heavier are left out."], "structure": {"cell": {"a": 3.204, "b": 13.543, "c": 3.347}, "sites": [["Sc", "4i", 0, 0.1402, 0], ["B", "2c", 0.5, 0, 0.5], ["B", "4j", 0, 0.2819, 0.5], ["C", "4j", 0, 0.3949, 0.5]], "relaxed_in": "r²SCAN", "starting_structure": "a calculated one, made by putting other elements into a structure from the Materials Project or the Crystallography Open Database and relaxing it with the learned potential PET-OMat"}, "values": {"plasma_frequency_eV": 4.73, "rms_fermi_velocity_1e5_m_per_s": 5.62, "resistivity_times_mean_free_path_1e-16_ohm_m2": 13.1, "lowest_plasma_frequency_eV": 4.34, "highest_plasma_frequency_eV": 5.29, "resistivity_times_mean_free_path_along_best_axis_1e-16_ohm_m2": 10.5, "resistivity_times_mean_free_path_along_worst_axis_1e-16_ohm_m2": 15.4}, "ground_state": {"method": "r²SCAN", "program": "dft", "energy_above_hull_meV_per_atom": 44, "magnetic_order": "none"}, "notes_on_the_results": {"notes": ["The plasma frequency is 5.29 eV along b, 4.53 along a and 4.34 along c, with a root mean square of 4.73. On their own k-mesh, these sums have 0.28 states per eV and atom at the Fermi level.", "The resistivity times λ is 10.5 × 10⁻¹⁶ Ω m² along b, 14.4 along a and 15.4 along c, with a harmonic mean of 13.1."]}, "run_times": {"this_property": ["r²SCAN single point with band energies, 2 runs (7 atoms, 576 k-points): 10 s (bands at 192 k-points) and 20 s (bands at 320 k-points) on 4 vCPUs (Intel Xeon).", "r²SCAN single point with band energies (7 atoms, 576 k-points, bands at 468 k-points): 7 s on 16 vCPUs (AMD EPYC).", "BoltzTraP2, band interpolation and Boltzmann transport, 2 runs (7 atoms, 3 bands): 6 s (468 irreducible k-points) and 7 s (192 irreducible k-points) on 4 vCPUs (AMD EPYC).", "Together these used 4.7 vCPU-minutes."]}}